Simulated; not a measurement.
{"formula": "ZrNBr", "space_group": "R-3m", "property": "point defect", "of": {"defect": "Al on Zr's site"}, "method": {"name": "r²SCAN+rVV10 supercell at one k-point, searched from several starting structures in PBEsol, corrected for its size, and set against HSE06's band edges", "program": "VASP 6.6.1, with our DFT code for the band edges and the permittivity, and pydefect 0.10.1 for the correction", "known_error": "Twenty-four acceptors' levels were 0.26 eV from measured ones on average, and mostly too deep; formation energies were 0.5 eV off for Schottky and Frenkel pairs, nearly all in halides, and a like calculation of neutral oxygen vacancies was 0.8 eV off."}, "notes": ["Charges from +3 to −1 were calculated, in a supercell of 48 atoms whose images lie 9.6 Å apart. There, at one mean-value k-point, away from Γ, VASP relaxed 16 defect structures with PBEsol, and then, with r²SCAN+rVV10, the best at each charge that the defect held. A relaxation stops, often at its first step in the second functional, once it is predicted to gain under 4 meV more in the first or 8 meV in the second, and that gain is counted. One that runs out of steps may have up to 50 meV left. The size correction (after Kumagai and Oba) uses a static permittivity of 5.9 to 14.4 by axis.", "Br₂ and N₂ are taken as no richer than at 1000 K and 1 bar, and all else is at 0 K.", "Only the nearest neighbours are listed, so longer bonds may be left out.", "The remaining notes are on the crystal's structure and ground state.", "The gap in r²SCAN+rVV10 is typically 20 to 30% too narrow, by our tests."], "structure": {"cell": {"a": 3.641, "c": 29.342}, "sites": [["Zr", "6c", 0, 0, 0.1224], ["N", "6c", 0, 0, 0.1961], ["Br", "6c", 0, 0, 0.3884]], "relaxed_in": "r²SCAN+rVV10", "starting_structure": "a calculated one from the Materials Project"}, "values": {"host_band_gap_eV": 2.37, "stable_charges": [2, -1], "further_charges_may_be_stable": true, "transition_levels": [{"charges": "+2/-1", "above_valence_band_eV": 0.34, "below_conduction_band_eV": 2.03}], "formation_energy_with_fermi_level_at_valence_band_top_eV": {"+3": 2.75, "+2": 2.4, "+1": 2.85, "-1": 3.43}, "formation_energy_with_fermi_level_in_mid_gap_eV": 2.24, "growth_for_these_energies": {"favours_the_defect": "most", "chemical_potentials_from_elements_at_0_K_eV": {"Al": -2.2, "Zr": -3.59}, "in_equilibrium_with": ["Br₂ gas at 1000 K and 1 bar", "solid AlN from the Materials Project"]}, "unpaired_electrons": {"+2": 1, "-1": 0}}, "ground_state": {"method": "r²SCAN+rVV10", "program": "our DFT code", "energy_above_hull_meV_per_atom": 0, "magnetic_order": "none"}, "notes_on_the_results": {"notes": ["Aligned by the mean electrostatic potential, HSE06's valence-band top lies 0.40 eV below r²SCAN+rVV10's, and its conduction-band bottom 0.24 eV above r²SCAN+rVV10's, whose gap is 1.73 eV with the supercell's settings. Unless it is said below, a deep level stays put while those edges move, so its depth changes by that edge's shift.", "The level (+2/−1) takes more than one electron at once (negative U), and there the charge +1 lies 0.10 eV higher and 0 lies 0.22 eV higher by a hydrogen-like estimate.", "At a charge of −1, it has 4 N at 1.95 Å, where Zr had 4 N at 2.15 Å and 3 Br at 2.89 Å (of which 3 Br are now 3.24 Å away), and lies 0.4 Å off the site. At a charge of +2, with one unpaired electron and 56% of the atoms' spin on one N, it has 4 N at 1.95 to 2.52 Å and 3 Br at 2.49 to 2.73 Å, where Zr had 4 N at 2.15 Å and 3 Br at 2.89 Å, and lies 0.5 Å off the site, and one N atom has moved 1.1 Å towards the defect's site, and two N have formed a bond of 1.40 Å.", "Where this defect's charge is +3 or +2, an atom has left its site, or a carrier lies some way off, so the defect has no clear centre. The size correction's point charge is then put at whichever of several places, among the defect's parts, makes the correction largest. One point charge describes so extended a defect only roughly, so those energies and their levels are less sure."]}, "run_times": {"this_property": ["Our DFT code, r²SCAN single point, 2 runs (6 atoms): 6 s (100 k-points) and 9 s (432 k-points) on 4 vCPUs (AMD EPYC).", "Our DFT code, r²SCAN single point with band energies, 2 runs (6 atoms, 100 k-points): 7 s (bands at 33 k-points) and 8 s (bands at 81 k-points) on 4 vCPUs (AMD EPYC).", "Our DFT code, HSE06 single point with band energies (6 atoms, 100 k-points, bands at 1 k-point): 21 s on 16 vCPUs (AMD EPYC).", "Our DFT code, r²SCAN single point with band energies (6 atoms, 169 k-points, bands at 4 k-points): 6 s on 4 vCPUs (AMD EPYC).", "Our DFT code, r²SCAN DFPT Γ-point phonons, permittivity and Born charges with their ground state (6 atoms, 169 k-points, further k-points of its own for the field's response): 14 s on 16 vCPUs (AMD EPYC).", "pydefect, finite-size charge corrections, 19 runs: 2 s each on 4 vCPUs (AMD EPYC), summing to 38 s.", "Its runs, timed or not, include those on the perfect crystal, and any on an element, but not those behind its hull of competing phases."]}}